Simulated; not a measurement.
{"material": "R-3m Bi(01-12) on Pnma Co₂Si(001)", "family": "joints between two conductors", "design": {"substrate": "Co2Si", "film": "Bi", "fit": 1}, "method": "One abrupt interface between two stoichiometric slabs in vacuum, at 0 K, with the film strained to the substrate. Indices are on the axes of each space group's standard setting. Each crystal was relaxed beforehand in r²SCAN+rVV10 in VASP. The learned potential PET-MAD ranked its faces and endings, and with D3 chose the arrangement, and but for magnetic metals and some other magnets set the film's thinning and inner displacements and each slab's far face, which DFT holds as they are. r²SCAN+rVV10 in our DFT code (PAW, 480 eV, dipole correction) relaxed up to 6 Å on each side of the interface, and the same atoms of each slab alone, for up to three pairs of endings. The values are those of the pair with the highest work of separation less the cost of its two cuts, which is the potential's less what the bare slabs gain in DFT.", "check_against_measurements": {"summary": "The works were compared with published values for 30 pairs. The 6 pairs of solid elements, whose values rest on estimated surface energies, were 0.27 J/m² off (root mean square), but the 24 of a metal on a carbide, nitride or boride, mostly measured as liquid drops and then raised by 28% (the median by which the solid metals' calculated surface energies exceed their liquids' measured surface tensions), were 1.3 J/m² too high on average, and their differences hardly beat predicting none (1.15 against 1.26 J/m²). The work functions of 41 faces, nearly all of elements, were 0.31 eV off, and 0.11 eV too low on average. Works between other compounds, and the distance, are unchecked. About a fifth of the library was added after this comparison: most of its magnets, ordered alloys and semimetals, every crystal of over 24 atoms, and those with Pr, Nd or a noble gas.", "properties": {"work of separation": {"bar": "missed, with an error in a change of 1.18 J/m², against a bar of 0.45 and 1.44 for predicting no change", "least_change_taken_as_resolved": "1.45 J/m²"}, "contact potential": {"bar": "missed, with an error in a change of 0.41 eV, against a bar of 0.30 and 0.82 for predicting no change", "least_change_taken_as_resolved": "0.45 eV"}}}, "warnings": ["Co₂Si is taken to have no magnetic order, and so has no spin here, whether or not r²SCAN would give it a moment.", "So thin a slab of Bi(01-12) tends to pair its four planes into two bilayers, and then lacks the bulk's interior.", "Nothing tests how far the two crystals would react in time, or whether this interface could be grown. Other faces, endings or oxygen contents can give very different values."], "caution": "Some of these results are doubtful; see the notes after them.", "substrate": {"formula": "Co2Si", "space_group": "Pnma", "lattice_lengths_A": [4.798, 3.659, 6.982], "face": "(001)", "cells_in_the_ending": 1, "outer_planes_before_relaxing": "CoSi, Co at 1.1 Å, Co at 1.5 Å, CoSi at 2.4 Å", "on_the_relaxed_bare_face": "each element's outermost atom lies at a depth of 0.0 Å for Co and 0.2 Å for Si", "bare_work_function_eV": 4.78}, "film": {"formula": "Bi", "space_group": "R-3m", "lattice_lengths_A": [4.524, 4.524, 12.052], "face": "(01-12)", "cells_in_the_ending": 1, "outer_planes_before_relaxing": "Bi₂, Bi₂ at 3.4 Å", "note": "The lattice lengths are the unstrained crystal's, and the bare levels the strained film's.", "bare_work_function_eV": 4.07}, "fit": "4 cells of Bi(01-12) on 5 of Co₂Si(001), with [01-1-1] along [100], in 87.8 Å² and 152 atoms; the film is strained by +1.1% and +0.1% in the plane and +0.0% along its normal", "values": {"work_of_separation_J_per_m2": 1.89, "shortest_distance_across_A": 2.53, "contact_potential_eV": -0.71}, "standard_errors": {}, "definitions": {"work_of_separation_J_per_m2": "The energy to part the interface into two relaxed slabs, with the film still strained.", "shortest_distance_across_A": "The shortest distance between an atom of the substrate and one of the film.", "contact_potential_eV": "The film's work function less the substrate's, on the bare faces that join."}, "search": ["the learned potential PET-MAD, with D3's dispersion, relaxed 32 placings, and has a work of separation of 1.89 J/m² for this one", "Co₂Si ends, before relaxing and in one cell of its face, in CoSi, Co at 1.1 Å, Co at 1.5 Å, CoSi at 2.4 Å", "Bi ends, before relaxing and in one cell of its face, in Bi₂, Bi₂ at 3.4 Å"], "other_endings": [], "bonding": "shortest distance across 2.53 Å (Bi–Co, the film's atom first); contacts within 1.17 times their covalent radii and 0.7 Å of both atoms' shortest: Bi–Co 20.5 per nm² at 2.53–3.08 Å, Bi–Si 3.4 per nm² at 2.93–2.99 Å", "structure": {"cell_A": [[0.0, 4.798, 0.0], [-18.296, 0.0, 0.0], [0.0, 0.0, 38.4]], "symbols": "Co Si Co Co Si Co Co Si Co Co Si Co Co Si Co Co Si Co Co Si Co Co Si Co Co Si Co Co Si Co Co Si Co Co Si Co Co Si Co Co Si Co Co Si Co Co Si Co Co Si Co Co Si Co Co Si Co Co Si Co Co Si Co Co Si Co Co Si Co Co Si Co Co Si Co Co Si Co Co Si Co Co Si Co Co Si Co Co Si Co Co Si Co Co Si Co Co Si Co Co Si Co Co Si Co Co Si Co Co Si Co Co Si Co Co Si Co Co Si Co Bi Bi Bi Bi Bi Bi Bi Bi Bi Bi Bi Bi Bi Bi Bi Bi Bi Bi Bi Bi Bi Bi Bi Bi Bi Bi Bi Bi Bi Bi Bi Bi", "substrate_atoms": 120, "positions_from_the_learned_potential_A": [[-13.72, 1.4, 7.04], [-13.73, 3.73, 7.19], [-11.89, 0.18, 7.95], [-11.9, 2.61, 8.31], [-13.72, 1.5, 9.22], [-13.72, 3.97, 9.48], [-11.89, 0.81, 10.32], [-11.89, 3.32, 10.61], [-13.72, 2.22, 11.42], [-13.72, 4.62, 11.86], [-11.89, 0.95, 12.62], [-11.89, 3.22, 12.91], [-13.72, 1.57, 13.81], [-13.72, 3.84, 14.1], [-11.89, 0.18, 14.86], [-11.89, 2.57, 15.29], [-13.73, 1.47, 16.11], [-13.74, 3.98, 16.38], [-11.9, 0.81, 17.22], [-11.89, 3.3, 17.47], [-13.74, 2.19, 18.41], [-13.72, 4.61, 18.76], [-11.89, 1.04, 19.42], [-11.92, 3.31, 19.71], [-10.06, 1.4, 7.04], [-10.07, 3.73, 7.19], [-8.24, 0.18, 7.95], [-8.24, 2.61, 8.31], [-10.06, 1.5, 9.22], [-10.06, 3.97, 9.48], [-8.24, 0.81, 10.32], [-8.23, 3.32, 10.61], [-10.06, 2.22, 11.42], [-10.06, 4.62, 11.86], [-8.23, 0.95, 12.62], [-8.23, 3.22, 12.91], [-10.06, 1.57, 13.81], [-10.06, 3.84, 14.1], [-8.23, 0.19, 14.87], [-8.23, 2.59, 15.32], [-10.05, 1.47, 16.11], [-10.04, 3.98, 16.39], [-8.22, 0.83, 17.25], [-8.22, 3.34, 17.62], [-10.08, 2.2, 18.37], [-10.05, 4.62, 18.79], [-8.25, 1.04, 19.48], [-8.32, 3.24, 19.95], [-6.4, 1.4, 7.04], [-6.41, 3.73, 7.19], [-4.58, 0.18, 7.95], [-4.58, 2.61, 8.31], [-6.41, 1.5, 9.22], [-6.4, 3.97, 9.48], [-4.58, 0.81, 10.32], [-4.57, 3.32, 10.61], [-6.4, 2.22, 11.42], [-6.4, 4.62, 11.86], [-4.57, 0.95, 12.62], [-4.57, 3.22, 12.91], [-6.4, 1.57, 13.81], [-6.4, 3.84, 14.1], [-4.58, 0.19, 14.87], [-4.58, 2.59, 15.32], [-6.4, 1.48, 16.12], [-6.4, 3.98, 16.41], [-4.59, 0.83, 17.25], [-4.58, 3.34, 17.62], [-6.4, 2.21, 18.44], [-6.4, 4.62, 18.85], [-4.56, 1.04, 19.48], [-4.48, 3.24, 19.96], [-2.75, 1.4, 7.04], [-2.75, 3.73, 7.19], [-0.92, 0.18, 7.95], [-0.92, 2.61, 8.31], [-2.75, 1.5, 9.22], [-2.75, 3.97, 9.48], [-0.92, 0.81, 10.32], [-0.91, 3.32, 10.61], [-2.74, 2.22, 11.42], [-2.74, 4.62, 11.86], [-0.91, 0.95, 12.62], [-0.91, 3.22, 12.91], [-2.74, 1.57, 13.81], [-2.74, 3.84, 14.1], [-0.92, 0.18, 14.86], [-0.92, 2.57, 15.29], [-2.75, 1.47, 16.11], [-2.77, 3.99, 16.39], [-0.91, 0.81, 17.22], [-0.91, 3.3, 17.48], [-2.73, 2.2, 18.37], [-2.75, 4.62, 18.78], [-0.92, 1.04, 19.42], [-0.88, 3.31, 19.71], [-17.38, 1.4, 7.04], [-17.38, 3.73, 7.19], [-15.55, 0.18, 7.95], [-15.55, 2.61, 8.31], [-17.38, 1.5, 9.22], [-17.38, 3.97, 9.48], [-15.55, 0.81, 10.32], [-15.55, 3.32, 10.61], [-17.38, 2.22, 11.42], [-17.38, 4.62, 11.86], [-15.55, 0.95, 12.62], [-15.55, 3.22, 12.91], [-17.38, 1.57, 13.81], [-17.38, 3.84, 14.1], [-15.55, 0.19, 14.86], [-15.55, 2.59, 15.31], [-17.38, 1.47, 16.11], [-17.37, 3.98, 16.38], [-15.55, 0.82, 17.24], [-15.55, 3.33, 17.59], [-17.36, 2.19, 18.4], [-17.38, 4.61, 18.75], [-15.55, 1.03, 19.48], [-15.55, 3.34, 19.91], [-13.31, 3.88, 31.36], [-15.59, 1.87, 31.32], [-15.58, 1.55, 28.27], [-13.29, 4.31, 28.29], [-17.85, 3.95, 24.81], [-15.57, 1.95, 25.16], [-15.54, 0.01, 22.27], [-13.55, 2.5, 21.46], [-17.88, 3.88, 31.36], [-1.87, 1.87, 31.32], [-1.86, 1.55, 28.27], [-17.87, 4.31, 28.29], [-4.12, 3.94, 25.07], [-1.83, 1.92, 24.98], [-2.44, 4.23, 21.47], [-17.56, 2.51, 21.47], [-4.16, 3.88, 31.36], [-6.44, 1.87, 31.32], [-6.43, 1.55, 28.27], [-4.15, 4.31, 28.29], [-8.72, 3.93, 25.07], [-6.42, 1.92, 25.09], [-6.4, 4.19, 21.44], [-4.3, 1.91, 22.35], [-8.73, 3.88, 31.36], [-11.02, 1.87, 31.32], [-11.01, 1.55, 28.27], [-8.72, 4.31, 28.29], [-13.28, 3.94, 24.83], [-11.01, 1.91, 24.98], [-10.37, 4.23, 21.47], [-8.51, 1.91, 22.35]], "relaxed_positions_A": [[-13.72, 1.4, 7.04], [-13.73, 3.73, 7.19], [-11.89, 0.18, 7.95], [-11.9, 2.61, 8.31], [-13.72, 1.5, 9.22], [-13.72, 3.97, 9.48], [-11.89, 0.81, 10.32], [-11.89, 3.32, 10.61], [-13.72, 2.22, 11.42], [-13.72, 4.62, 11.86], [-11.89, 0.95, 12.62], [-11.89, 3.22, 12.91], [-13.72, 1.57, 13.81], [-13.72, 3.84, 14.1], [-11.89, 0.2, 14.87], [-11.89, 2.6, 15.31], [-13.73, 1.48, 16.12], [-13.74, 3.98, 16.39], [-11.9, 0.83, 17.24], [-11.9, 3.31, 17.52], [-13.75, 2.16, 18.47], [-13.73, 4.57, 18.77], [-11.89, 1.01, 19.47], [-11.91, 3.28, 19.76], [-10.06, 1.4, 7.04], [-10.07, 3.73, 7.19], [-8.24, 0.18, 7.95], [-8.24, 2.61, 8.31], [-10.06, 1.5, 9.22], [-10.06, 3.97, 9.48], [-8.24, 0.81, 10.32], [-8.23, 3.32, 10.61], [-10.06, 2.22, 11.42], [-10.06, 4.62, 11.86], [-8.23, 0.95, 12.62], [-8.23, 3.22, 12.91], [-10.06, 1.57, 13.81], [-10.06, 3.84, 14.1], [-8.23, 0.2, 14.88], [-8.23, 2.6, 15.34], [-10.06, 1.46, 16.12], [-10.05, 3.98, 16.4], [-8.22, 0.83, 17.27], [-8.23, 3.34, 17.64], [-10.07, 2.18, 18.42], [-10.06, 4.6, 18.8], [-8.26, 1.01, 19.51], [-8.31, 3.23, 19.95], [-6.4, 1.4, 7.04], [-6.41, 3.73, 7.19], [-4.58, 0.18, 7.95], [-4.58, 2.61, 8.31], [-6.41, 1.5, 9.22], [-6.4, 3.97, 9.48], [-4.58, 0.81, 10.32], [-4.57, 3.32, 10.61], [-6.4, 2.22, 11.42], [-6.4, 4.62, 11.86], [-4.57, 0.95, 12.62], [-4.57, 3.22, 12.91], [-6.4, 1.57, 13.81], [-6.4, 3.84, 14.1], [-4.58, 0.2, 14.88], [-4.58, 2.6, 15.34], [-6.4, 1.47, 16.13], [-6.4, 3.97, 16.42], [-4.59, 0.83, 17.27], [-4.58, 3.34, 17.64], [-6.4, 2.18, 18.48], [-6.4, 4.59, 18.86], [-4.55, 1.01, 19.51], [-4.5, 3.23, 19.95], [-2.75, 1.4, 7.04], [-2.75, 3.73, 7.19], [-0.92, 0.18, 7.95], [-0.92, 2.61, 8.31], [-2.75, 1.5, 9.22], [-2.75, 3.97, 9.48], [-0.92, 0.81, 10.32], [-0.91, 3.32, 10.61], [-2.74, 2.22, 11.42], [-2.74, 4.62, 11.86], [-0.91, 0.95, 12.62], [-0.91, 3.22, 12.91], [-2.74, 1.57, 13.81], [-2.74, 3.84, 14.1], [-0.92, 0.2, 14.87], [-0.92, 2.6, 15.31], [-2.75, 1.46, 16.12], [-2.76, 3.98, 16.4], [-0.9, 0.83, 17.24], [-0.91, 3.31, 17.52], [-2.73, 2.18, 18.42], [-2.75, 4.6, 18.8], [-0.91, 1.01, 19.47], [-0.89, 3.28, 19.76], [-17.38, 1.4, 7.04], [-17.38, 3.73, 7.19], [-15.55, 0.18, 7.95], [-15.55, 2.61, 8.31], [-17.38, 1.5, 9.22], [-17.38, 3.97, 9.48], [-15.55, 0.81, 10.32], [-15.55, 3.32, 10.61], [-17.38, 2.22, 11.42], [-17.38, 4.62, 11.86], [-15.55, 0.95, 12.62], [-15.55, 3.22, 12.91], [-17.38, 1.57, 13.81], [-17.38, 3.84, 14.1], [-15.55, 0.21, 14.88], [-15.55, 2.61, 15.32], [-17.38, 1.48, 16.12], [-17.37, 3.98, 16.39], [-15.55, 0.83, 17.26], [-15.55, 3.32, 17.6], [-17.36, 2.16, 18.47], [-17.38, 4.58, 18.77], [-15.55, 1.0, 19.51], [-15.55, 3.34, 19.92], [-13.29, 3.96, 31.43], [-15.57, 1.96, 31.38], [-15.56, 1.64, 28.33], [-13.28, 4.39, 28.36], [-17.86, 3.99, 25.04], [-15.57, 2.02, 25.17], [-15.55, 0.01, 22.27], [-13.54, 2.5, 21.53], [-17.86, 3.96, 31.43], [-1.85, 1.96, 31.38], [-1.84, 1.64, 28.33], [-17.85, 4.39, 28.36], [-4.09, 4.0, 25.16], [-1.82, 1.98, 25.09], [-2.47, 4.18, 21.53], [-17.56, 2.5, 21.53], [-4.14, 3.96, 31.43], [-6.42, 1.96, 31.38], [-6.42, 1.64, 28.33], [-4.13, 4.39, 28.36], [-8.75, 3.99, 25.16], [-6.42, 2.04, 25.16], [-6.4, 4.18, 21.49], [-4.34, 1.87, 22.37], [-8.71, 3.96, 31.43], [-11.0, 1.96, 31.38], [-10.99, 1.64, 28.33], [-8.7, 4.39, 28.36], [-13.27, 3.99, 25.05], [-11.02, 1.97, 25.09], [-10.33, 4.18, 21.53], [-8.46, 1.87, 22.37]], "largest_force_eV_per_A": 0.034}, "notes_on_the_results": {"warnings": ["Bi has few states at its Fermi level, which its faces, strain or doping can therefore move, and it's calculated without spin–orbit coupling.", "The joined cell has rearranged, moving an atom of Bi in Bi by 2.9 Å, and another search could end elsewhere.", "Co₂Si relaxed to a volume 6% under that of the measured structure from which it started."]}, "run_times": ["structure search with the learned potential PET-MAD and D3 (152 atoms): 251 s on 16 vCPUs (Intel Xeon).", "r²SCAN+rVV10 relaxation of a slab in our DFT code, 3 runs (32 to 152 atoms): 87 to 1,718 s each on 16 vCPUs (Intel Xeon).", "r²SCAN+rVV10 single point of a slab in our DFT code, 2 runs (120 to 152 atoms): 495 to 787 s each on 60 vCPUs (Intel Xeon).", "r²SCAN+rVV10 single point of a slab in our DFT code (32 atoms): 108 s on 16 vCPUs (Intel Xeon)."]}